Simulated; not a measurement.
{"formula": "Na2TbTmSe4", "space_group": "P2/m", "property": "band gap", "method": {"name": "HSE06, without phonons or spin–orbit coupling", "program": "our DFT code", "known_error": "In our tests on six semiconductors with 4f electrons in the core, HSE06's gap was narrower than the measured one, mostly an edge of absorption, by 0.35 eV on average and by up to 0.6."}, "notes": ["Real 4f levels can lie within the gap, and absorb light below it.", "Coordinates of k are in the reciprocal axes of the conventional cell.", "The remaining notes are on the crystal's structure and ground state.", "Tb and Tm are calculated as trivalent, with their 4f electrons held in the core, so those moments and levels are left out. Their PAW files are pslibrary's, regenerated with an added f projector that was set by agreement with VASP.", "Tm's empty 4f level may really lie below the conduction band, and narrow the gap."], "structure": {"cell": {"a": 7.079, "b": 4.085, "c": 7.256, "beta": 108.96}, "sites": [["Na", "1a", 0, 0, 0], ["Na", "1e", 0.5, 0.5, 0], ["Tb", "1f", 0, 0.5, 0.5], ["Tm", "1g", 0.5, 0, 0.5], ["Se", "2m", 0.2482, 0, 0.7328], ["Se", "2n", 0.2603, 0.5, 0.2693]], "relaxed_in": "r²SCAN+rVV10", "starting_structure": "a calculated one from the Alexandria database"}, "values": {"band_gap_eV": 2.62, "gap_type": "direct", "valence_top_at": "Γ", "conduction_bottom_at": "Γ", "least_direct_gap_eV": 2.62}, "ground_state": {"method": "r²SCAN+rVV10", "program": "our DFT code", "energy_above_hull_meV_per_atom": 1, "band_gap_eV": 2.18, "magnetic_order_without_4f_moments": "none"}, "notes_on_the_results": {"notes": ["The conduction bands are as low at the zone-boundary point k = (0.5, 0.5, −0.5), to within 0.01 eV."]}, "run_times": {"this_property": ["Our DFT code, HSE06 single point with band energies (8 atoms, 54 k-points, bands at 4 k-points): 94 s on 16 vCPUs (Intel Xeon)."]}}